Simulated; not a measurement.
{"formula": "Na2SrI2Br2", "space_group": "C2/m", "property": "electric field gradients and quadrupole couplings", "method": {"name": "r²SCAN+rVV10", "program": "dft", "known_error": "In our tests on 74 crystals, 83 quadrupole couplings of various elements lay typically 10% from the measured ones, and within 25% four times in five, though small ones can be far off."}, "notes": ["The gradients are for atoms at rest. Vzz is the tensor's principal value of largest size. A coupling is the size of eQVzz/h, for the isotope's tabulated quadrupole moment Q (Stone, IAEA, INDC(NDS)-0833, 2021).", "Spin–orbit coupling is left out, which can move the gradients at and beside I. In our tests it moved some heavy elements' by next to nothing, and Bi's in Bi₂Se₃ by over half.", "The remaining notes are on the crystal's structure and ground state.", "The gap of a halide in r²SCAN+rVV10 is typically 25 to 35% too narrow, by our tests.", "With spin–orbit coupling a gap in r²SCAN+rVV10 is usually too narrow, so it needn't be nearer the real one than the gap without."], "caution": "The crystal's structure or ground state is in some doubt; see the notes after the results.", "values": {"sites": {"Na": {"Vzz_1e21_V_per_m2": -0.29, "asymmetry": 0.36, "isotope": "23Na", "quadrupole_coupling_size_MHz": 0.731, "highest_NQR_line_MHz": 0.373}, "Sr": {"Vzz_1e21_V_per_m2": -3.07, "asymmetry": 0.43, "isotope": "87Sr", "quadrupole_coupling_size_MHz": 22.7, "highest_NQR_line_MHz": 3.72}, "I": {"Vzz_1e21_V_per_m2": 11.6, "asymmetry": 0.15, "isotope": "127I", "quadrupole_coupling_size_MHz": 192, "highest_NQR_line_MHz": 57.4}, "Br": {"Vzz_1e21_V_per_m2": -7.9, "asymmetry": 0.03, "Vzz_axis": "at 48° to its shortest bond (to Na)", "isotope": "79Br", "quadrupole_coupling_size_MHz": 58.9, "highest_NQR_line_MHz": 29.5}}}, "structure": {"cell": {"a": 15.817, "b": 4.437, "c": 7.489, "beta": 112.27}, "sites": [["Na", "4i", 0.2699, 0, 0.277], ["Sr", "2a", 0, 0, 0], ["I", "4i", 0.1191, 0, 0.4555], ["Br", "4i", 0.3641, 0, 0.005]], "relaxed_in": "r²SCAN+rVV10", "starting_structure": "a calculated one from the Alexandria database"}, "ground_state": {"method": "r²SCAN+rVV10", "program": "dft", "energy_above_hull_meV_per_atom": 75, "magnetic_order": "none"}, "notes_on_the_results": {"notes": ["By Löwdin's projections, Br's p orbital along the axis of Vzz holds 1.89 electrons, and the two across it 1.84 each on average. These counts move charge from anions to cations, so they compare only between sites with like neighbours, and to about 0.03 electron. In our tests an imbalance of under 0.2 electron followed the gradient poorly.", "The remaining notes are on the crystal's structure and ground state.", "The crystal's relaxation moved far from the starting structure.", "The crystal's relaxation began in space group P-1 with 7 atoms in the primitive cell, and ended within 0.03 Å of the higher symmetry of space group C2/m."]}, "run_times": {"this_property": ["r²SCAN+rVV10 single point with electric field gradients (7 atoms, 200 k-points): 8 s on 16 vCPUs (Intel Xeon).", "r²SCAN+rVV10 single point (7 atoms, 200 k-points): 17 s on 16 vCPUs (Intel Xeon).", "Together these used 6.7 vCPU-minutes."]}}